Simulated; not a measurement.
{"formula": "WRu6Al5", "space_group": "Cmmm", "property": "surface energy and work function", "of": {"face": "(0 2 1)", "terminations": ["Ru, with Al at 0.37 Å, Ru at 0.74 Å, Al at 1.08 Å, Ru at 1.45 Å, Al at 1.82 Å, Ru at 2.19 Å and W at 2.55 Å beneath it as cut", "Al, with Ru at 0.37 Å, Al at 0.73 Å, Ru at 1.11 Å and W at 1.47 Å beneath it as cut"]}, "method": {"name": "r²SCAN on a slab", "program": "dft", "known_error": "In our r²SCAN tests, work functions were 0.2 eV too low on average and up to 0.7 (37 faces of 16 crystals), and five elements' mean surface energies within 21% of measurement; compounds' are untested."}, "notes": ["The surface stress is rough: in our test on one face of a metal, it went from 0.8 to 1.9 N/m with the mesh and the thickness.", "The cut breaks 35.0 Ru–Al (2.58 to 2.61 Å), 18.8 Ru–Ru (2.99 to 3.02 Å), 16.1 Al–Al (2.98 to 3.01 Å), 2.7 W–Al (3.01 Å) and 2.7 W–Ru (2.60 Å) bonds per nm², for the two new faces together.", "The slab's two sides differ, so its energy and stress are their means, and any pair of numbers is in the order of the terminations.", "The slab is bare and stoichiometric. A learned potential (PET-OMat) chose its cut and starting positions, from which r²SCAN relaxed it, with its middle held. A reconstruction may have been missed, and no other thickness was tried.", "The values leave out spin–orbit coupling."], "values": {"mean_surface_energy_J_per_m2": 2.99, "work_function_eV": [4.51, 4.5], "mean_tensile_surface_stress_averaged_over_directions_N_per_m": 2.1, "outer_atoms_move_out_from_slab_middle_A": [{"Ru": -0.17}, {"Al": -0.15}]}, "structure": {"cell": {"a": 4.251, "b": 12.709, "c": 6.013}, "sites": [["W", "2a", 0, 0, 0], ["Ru", "4l", 0, 0.5, 0.2513], ["Ru", "8n", 0, 0.1666, 0.2513], ["Al", "2d", 0, 0, 0.5], ["Al", "4i", 0, 0.332, 0], ["Al", "4j", 0, 0.3344, 0.5]], "relaxed_in": "r²SCAN", "starting_structure": "a calculated one from the Alexandria database", "slab": {"atoms": 36, "thickness_A": 13.1, "surface_cell": {"a": 4.25, "b": 9.0, "gamma": 103.7}}}, "ground_state": {"method": "r²SCAN", "program": "dft", "energy_above_hull_meV_per_atom": 0, "magnetic_order": "none"}, "notes_on_the_results": {"notes": ["Another cut of this face gives 2.97 J/m², as the mean of its two sides.", "Another cut of this face gives 3.01 J/m²."]}, "run_times": {"this_property": ["The learned potential PET-OMat, first guess at the structure, which DFT may not use (12 atoms): 6 s on 4 vCPUs (AMD EPYC).", "The learned potential PET-OMat, screening and relaxations of candidate slabs, 3 runs (at most 112 atoms): from 38 s (1 face) to 3.0 min (14 faces) on 16 vCPUs (AMD EPYC), summing to 4.5 min.", "r²SCAN relaxation in a fixed cell, 6 runs (cell with vacuum): from 11 s (24 atoms, 54 k-points, 4 steps) to 5.2 min (72 atoms, 20 k-points, 6 steps) on 16 vCPUs, summing to 10 min.", "r²SCAN single point, 12 runs: from 16 s (24 atoms, 715 k-points) to 4.4 min (72 atoms, 42 k-points, cell with vacuum) on 16 vCPUs, summing to 17 min.", "Together these used 8.6 vCPU-hours.", "These runs were for 6 cuts of its faces together."]}}